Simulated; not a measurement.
{"formula": "Ba3BiO", "space_group": "Pm-3m", "property": "phonon spectrum", "method": {"name": "harmonic phonons by finite displacements in r²SCAN+rVV10", "program": "The DFT code for the forces and phonopy 4.13 for the interpolation, with our own scripts for the force constants and sums", "known_error": "In our tests on crystals that r²SCAN makes metals without moments, the entropy at 298 K was typically 2% from the measured one and at worst 13% too low (13 crystals), the highest optical frequency at Γ, without any longitudinal shift, typically 4% and at worst 14% (14), and the zone's boundary wasn't tested."}, "notes": ["The force constants are from frozen waves at 5 distinct wavevectors, on a superlattice that is at least 15 Å across.", "The electrons are smeared by 0.15 eV, which weakens any anomaly that comes from the Fermi surface.", "The sums over the modes are given whether or not the crystal survives to each temperature, and leave out anharmonicity, thermal expansion and the electrons' part.", "The k-points can move a metal's low modes far: in our tests a denser mesh raised one by half in one metal, and made a large imaginary one real in another.", "An instability that the Fermi surface causes between the calculated wavevectors could be missed, as could a weak one to a uniform strain.", "The Debye temperature is that of a Debye spectrum with the same mean frequency, and can lie far from the usual one, which rests on the sound waves.", "The dispersion's lines are in the reciprocal axes of the conventional cell, and run from Γ up to the wave that doubles the primitive cell. A point with * is interpolated, which is least sure for the lowest branches, and can make a real mode imaginary.", "The vibrations are calculated without spin–orbit coupling, which can shift them with such heavy atoms."], "structure": {"cell": {"a": 5.412}, "sites": [["Ba", "3c", 0, 0.5, 0.5], ["Bi", "1a", 0, 0, 0], ["O", "1b", 0.5, 0.5, 0.5]], "relaxed_in": "r²SCAN+rVV10", "starting_structure": "a calculated one from the Alexandria database"}, "values": {"has_imaginary_modes": false, "highest_frequency_cm-1": 293, "optical_frequencies_at_gamma_cm-1": [66, 66, 66, 68, 68, 68, 116, 116, 116, 215, 215, 215], "frequencies_at_zone_boundary_cm-1": {"M": [32, 56, 56, 62, 68, 68, 74, 77, 77, 85, 90, 134, 205, 280, 280], "R": [37, 37, 37, 58, 58, 58, 75, 75, 96, 96, 96, 159, 269, 269, 269], "X": [49, 49, 49, 49, 57, 66, 74, 74, 75, 102, 105, 105, 208, 208, 293]}, "dispersion_cm-1": {"(ζ, 0, 0)": {"ζ = 0": [0, 0, 0, 66, 66, 66, 68, 68, 68, 116, 116, 116, 215, 215, 215], "ζ = 1/8*": [14, 14, 25, 66, 66, 67, 68, 69, 69, 115, 115, 115, 214, 214, 228], "ζ = 1/4*": [28, 28, 45, 62, 62, 63, 71, 71, 71, 111, 111, 111, 211, 211, 256], "ζ = 3/8*": [40, 40, 57, 57, 59, 60, 73, 73, 74, 105, 107, 107, 209, 209, 282], "ζ = 1/2": [49, 49, 49, 49, 57, 66, 74, 74, 75, 102, 105, 105, 208, 208, 293]}, "(ζ, ζ, 0)": {"ζ = 0": [0, 0, 0, 66, 66, 66, 68, 68, 68, 116, 116, 116, 215, 215, 215], "ζ = 1/8*": [20, 21, 34, 65, 65, 66, 68, 68, 71, 111, 113, 117, 213, 224, 228], "ζ = 1/4*": [35, 39, 58, 58, 61, 66, 67, 70, 78, 97, 105, 120, 208, 247, 253], "ζ = 3/8*": [38, 53, 55, 57, 67, 67, 72, 73, 84, 84, 95, 129, 205, 270, 273], "ζ = 1/2": [32, 56, 56, 62, 68, 68, 74, 77, 77, 85, 90, 134, 205, 280, 280]}, "(ζ, ζ, ζ)": {"ζ = 0": [0, 0, 0, 66, 66, 66, 68, 68, 68, 116, 116, 116, 215, 215, 215], "ζ = 1/8*": [24, 24, 41, 64, 64, 65, 69, 70, 70, 109, 109, 118, 221, 226, 226], "ζ = 1/4": [40, 40, 55, 58, 58, 64, 78, 78, 78, 95, 95, 130, 239, 248, 248], "ζ = 3/8*": [41, 41, 43, 57, 57, 61, 78, 78, 92, 92, 92, 150, 259, 264, 264], "ζ = 1/2": [37, 37, 37, 58, 58, 58, 75, 75, 96, 96, 96, 159, 269, 269, 269]}}, "density_of_states": {"bin_width_cm-1": 20, "percent_of_modes": [0, 5, 24, 25, 15, 6, 4, 1, 0, 0, 5, 4, 4, 6, 1]}, "mean_frequency_cm-1": 107, "mean_frequency_by_element_cm-1": {"Ba": 77, "Bi": 60, "O": 242}, "debye_temperature_of_the_mean_frequency_K": 205, "widest_gap_cm-1": 46, "branch_groups": [{"branches": 12, "range_cm-1": [0, 159], "kinetic_energy_percent": {"Ba": 75, "Bi": 25}}, {"branches": 3, "range_cm-1": [205, 293], "kinetic_energy_percent": {"O": 98}}], "zero_point_energy_meV_per_atom": 19.8, "vibrational_free_energy_meV_per_atom": {"50 K": 18, "100 K": 9, "200 K": -22, "298 K": -65, "600 K": -241, "1000 K": -535}, "vibrational_entropy_J_per_K_mol_atoms": {"50 K": 10.1, "100 K": 22.1, "200 K": 37.3, "298 K": 46.8, "600 K": 64.0, "1000 K": 76.7}, "isochoric_heat_capacity_J_per_K_mol_atoms": {"50 K": 14.3, "100 K": 20.1, "200 K": 23.3, "298 K": 24.2, "600 K": 24.7, "1000 K": 24.9}, "isochoric_specific_heat_at_298_K_J_per_g_K": 0.19, "mean_on_site_force_constant_N_per_m": {"Ba": 55, "Bi": 46, "O": 56}, "rms_displacement_along_one_axis_at_298_K_Å": {"Ba": 0.119, "Bi": 0.11, "O": 0.108}, "rms_displacement_along_one_axis_at_0_K_Å": {"Ba": 0.043, "Bi": 0.038, "O": 0.068}}, "ground_state": {"method": "r²SCAN+rVV10", "program": "dft", "energy_above_hull_meV_per_atom": 25, "magnetic_order": "none"}, "notes_on_the_results": {"notes": ["The zone's boundary is listed only where a wave doubles the cell. The softest mode there has 100% of its kinetic energy on Ba. Ba moves furthest."]}, "run_times": {"this_property": ["r²SCAN+rVV10 single point (5 atoms, 1,024 k-points): 19 s on 4 vCPUs (Intel Xeon).", "r²SCAN+rVV10 single point, 11 runs: from 27 s (5 atoms, 1,024 k-points) to 4.4 min (20 atoms, 256 k-points) on 16 vCPUs (Intel Xeon), summing to 17 min.", "phonopy, phonon spectrum and thermal properties from given force constants (5 atoms): 1 s on 4 vCPUs (AMD EPYC).", "phonopy, phonon density of states from given force constants (5 atoms): 2 s on 4 vCPUs (AMD EPYC).", "phonopy, phonon dispersion from given force constants (5 atoms): 2 s on 4 vCPUs (AMD EPYC).", "Together these used 4.6 vCPU-hours."]}}